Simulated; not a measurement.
{"material": "La₀.₅Bi₀.₅ScO₃/PbSn₀.₂₅Ti₀.₇₅O₃ on PbSn₀.₂₅Ti₀.₇₅O₃(001)", "family": "junctions of perovskite oxides", "design": {"substrate": "PbSn0.25Ti0.75O3", "face": "001", "first": "La0.5Bi0.5ScO3", "second": "PbSn0.25Ti0.75O3"}, "junction": "La₀.₅Bi₀.₅ScO₃/PbSn₀.₂₅Ti₀.₇₅O₃ on PbSn₀.₂₅Ti₀.₇₅O₃(001)", "structure": "perovskite", "substrate": "PbSn₀.₂₅Ti₀.₇₅O₃", "face": "(001)", "method": {"program": "dft", "version": "0.2.0 for most permittivities and relaxations of superlattices", "settings": "PAW at 520 eV. Each layer is relaxed in r²SCAN as a strained bulk crystal. Its band edges are those of a dielectric-dependent hybrid, which is PBE0 with its share of exact exchange set once to the inverse of the layer's electronic permittivity in r²SCAN. r²SCAN adds the shifts from a finer k-mesh and from spin–orbit coupling. The potentials at the atoms of an r²SCAN superlattice line up the two layers, whose middles are held while the interfaces relax, and the barriers are the mean of its two interfaces'."}, "check_against_measurements": {"summary": "The barrier for holes was compared with five measured junctions (Schafranek et al., 2011; Treske et al., 2015; Baniecki et al., 2017; Kim et al., 2019; Hoffmann et al., 2026), which are too few for a verdict. Two of the five are photoemission values that their authors think 0.3 and 0.4 eV too small, and two more junctions were left out since laboratories disagree. Its mean error was 0.58 eV in a value, more than the measured values' mean size of 0.34 eV, and 0.43 eV in a change between two junctions, which beats predicting no change (0.73 eV) only through one of the five. Two barriers calculated as 1.1 eV were measured as 0.16 and 0.30 eV, and one calculated as −0.54 eV as 0.15 eV. HSE06, which hadn't been chosen beforehand, did better on the same five, with 0.37 eV in a value and 0.16 eV in a change. The barrier for electrons did worse than predicting no change, with a mean error of 1.2 eV on six junctions, whose values were derived from valence offsets and gaps, or from tunnelling fits that their authors call underestimates (Kim et al., 2017 and 2019; Cho et al., 2021). Alloys and the gaps are unchecked.", "properties": {"barrier for holes": {"bar": "missed, with too few cases, an error in a change of 0.43 eV, against a bar of 0.35 and 0.73 for predicting no change, and an error in a value of 0.58 eV, against a bar of 0.17", "least_change_taken_as_resolved": "0.75 eV"}}, "failed": {"barrier for electrons": "an error in a change of 0.83 eV, against a bar of 0.13 and 0.27 for predicting no change"}}, "warnings": "An alloy is one small ordered cell, the interfaces are undoped, and the atoms don't vibrate. Whether a layer could be grown, or would relax its strain, separate or take another structure, is untested. Each bulk layer keeps a centre of inversion, so a ferroelectric is calculated unpolarised. The superlattice's free planes can polarise. In five junctions with a titanate, barring their moves in the plane changed the r²SCAN line-up by up to 0.05 eV. Relaxed in the DFT code's r²SCAN, eleven alloys' lattice constants lay from 0.1% below to 0.8% above the interpolated ones, so an alloy's strains can be out by that much. Two B cations in equal amounts are in rock-salt order, whose gap may be far from a random alloy's. The layers share an AO plane at one interface and a BO₂ plane at the other, and the barriers are the mean of the two. Those planes leave no charge even where the cations' valences differ, so any electron gas is left out.", "definitions": "The barrier for electrons is the second layer's conduction edge less the first's, and that for holes is the first's valence edge less the second's. Of the four methods, the last is the result, and the only one that the check against measurements speaks of. The substrate only sets the lattice in the plane. Strain is positive under tension, against a lattice that in an alloy is interpolated linearly between calculated ones.", "barriers_from_the_first_layer_into_the_second_eV": {"r²SCAN": {"electrons": -1.768, "holes": 0.155}, "HSE06": {"electrons": -1.626, "holes": 0.127}, "dielectric-dependent hybrid": {"electrons": -1.781, "holes": -0.063}, "that hybrid with spin–orbit coupling": {"electrons": -1.138, "holes": -0.054}}, "calculated_alignment": "between straddling and staggered, as one barrier is under 0.1 eV", "layers": [{"material": "La₀.₅Bi₀.₅ScO₃", "is_an_ordered_model_of_an_alloy": true, "strains_along_the_cell_vectors_in_the_plane_percent": [-1.78, -1.78], "principal_strains_in_the_plane_percent": [-1.78, -1.78], "strain_along_the_growth_percent": 1.8, "mean_bonds_A": {"Sc–O": 2.099}, "mean_B_O_B_angles_degrees": {"in the plane": 145.3, "across the plane": 148.5}, "electronic_permittivity_r2scan": 5.33, "share_of_exact_exchange": 0.187, "orbitals_of_the_edges_r2scan": {"valence": {"O 2p": 0.79, "La 5d": 0.007, "La 4f": 0.01, "Bi 6s": 0.173, "Bi 6p": 0.013}, "conduction": {"O 2s": 0.061, "O 2p": 0.145, "Sc 3d": 0.202, "La 5d": 0.021, "La 4f": 0.028, "Bi 6p": 0.527}}, "gap_eV": {"r²SCAN": 3.504, "HSE06": 4.221, "dielectric-dependent hybrid": 4.468, "that hybrid with spin–orbit coupling": 3.793}, "structure_before_relaxing_A": {"symbols": ["O", "O", "O", "O", "O", "O", "O", "O", "O", "O", "O", "O", "Sc", "Sc", "Sc", "Sc", "La", "Bi", "La", "Bi"], "cell": [[5.613, 0.0, 0.0], [0.0, 5.613, 0.0], [0.0, 0.0, 8.169803]], "positions": [[1.262925, 1.543575, -0.204251], [4.069425, 1.262925, 0.204251], [1.543575, 4.350075, -0.204251], [4.350075, 4.069425, 0.204251], [0.280642, 0.0, 2.042451], [2.525858, 2.8065, 2.042451], [1.262925, 1.543575, 4.289152], [4.069425, 1.262925, 3.88065], [1.543575, 4.350075, 4.289152], [4.350075, 4.069425, 3.88065], [-0.280642, 0.0, 6.127352], [3.087142, 2.8065, 6.127352], [0.0, 0.0, 0.0], [2.8065, 2.8065, 0.0], [0.0, 0.0, 4.084901], [2.8065, 2.8065, 4.084901], [2.8065, 0.0, 2.042451], [0.0, 2.8065, 2.042451], [2.8065, 0.0, 6.127352], [0.0, 2.8065, 6.127352]]}, "structure_after_relaxing_A": {"symbols": ["O", "O", "O", "O", "O", "O", "O", "O", "O", "O", "O", "O", "Sc", "Sc", "Sc", "Sc", "La", "Bi", "La", "Bi"], "cell": [[5.613, 0.0, 0.0], [0.0, 5.613, 0.0], [0.0, 0.0, 8.227341]], "positions": [[1.108166, 1.701299, 7.717186], [3.873241, 1.079147, 0.341827], [1.739759, 4.533853, 7.885514], [4.504834, 3.911701, 0.510156], [0.511017, 0.178208, 2.056835], [2.199705, 2.924785, 2.056835], [1.108166, 1.701299, 4.623826], [3.873241, 1.079147, 3.771843], [1.739759, 4.533853, 4.455498], [4.504834, 3.911701, 3.603515], [5.101983, -0.178208, 6.170506], [3.413295, 2.688215, 6.170506], [-0.0, -0.0, 0.0], [2.8065, 2.8065, 0.0], [-0.0, -0.0, 4.113671], [2.8065, 2.8065, 4.113671], [2.85489, -0.216234, 2.056835], [-0.05689, 2.622497, 2.056835], [2.75811, 0.216234, 6.170506], [0.05689, 2.990503, 6.170506]]}}, {"material": "PbSn₀.₂₅Ti₀.₇₅O₃", "is_an_ordered_model_of_an_alloy": true, "strains_along_the_cell_vectors_in_the_plane_percent": [0.0, 0.0], "principal_strains_in_the_plane_percent": [-0.0, -0.0], "strain_along_the_growth_percent": 0.17, "mean_bonds_A": {"Sn–O": 2.052, "Ti–O": 1.977}, "mean_B_O_B_angles_degrees": {"in the plane": 168.7, "across the plane": 171.1}, "electronic_permittivity_r2scan": 6.95, "share_of_exact_exchange": 0.144, "orbitals_of_the_edges_r2scan": {"valence": {"O 2p": 0.725, "Pb 6s": 0.27}, "conduction": {"Ti 3d": 0.998}}, "gap_eV": {"r²SCAN": 1.89, "HSE06": 2.722, "dielectric-dependent hybrid": 2.624, "that hybrid with spin–orbit coupling": 2.601}, "structure_before_relaxing_A": {"symbols": ["O", "O", "O", "O", "O", "O", "O", "O", "O", "O", "O", "O", "Sn", "Ti", "Ti", "Ti", "Pb", "Pb", "Pb", "Pb"], "cell": [[5.613, 0.0, 0.0], [0.0, 5.613, 0.0], [0.0, 0.0, 7.938]], "positions": [[1.262925, 1.543575, -0.19845], [4.069425, 1.262925, 0.19845], [1.543575, 4.350075, -0.19845], [4.350075, 4.069425, 0.19845], [0.280651, 0.0, 1.9845], [2.525849, 2.8065, 1.9845], [1.262925, 1.543575, 4.16745], [4.069425, 1.262925, 3.77055], [1.543575, 4.350075, 4.16745], [4.350075, 4.069425, 3.77055], [-0.280651, 0.0, 5.9535], [3.087151, 2.8065, 5.9535], [0.0, 0.0, 0.0], [2.8065, 2.8065, 0.0], [0.0, 0.0, 3.969], [2.8065, 2.8065, 3.969], [2.8065, 0.0, 1.9845], [0.0, 2.8065, 1.9845], [2.8065, 0.0, 5.9535], [0.0, 2.8065, 5.9535]]}, "structure_after_relaxing_A": {"symbols": ["O", "O", "O", "O", "O", "O", "O", "O", "O", "O", "O", "O", "Sn", "Ti", "Ti", "Ti", "Pb", "Pb", "Pb", "Pb"], "cell": [[5.613, 0.0, 0.0], [0.0, 5.613, 0.0], [-0.004532, -0.02646, 7.951357]], "positions": [[1.243194, 1.600573, 7.900473], [3.990806, 1.253814, 0.139112], [1.617662, 4.332726, 7.812245], [4.365274, 3.985967, 0.050884], [0.144295, -0.084146, 2.042259], [2.67688, 2.869668, 2.001653], [1.443973, 1.348769, 4.020914], [4.245681, 1.429765, 3.845081], [1.362787, 4.156775, 4.106276], [4.164495, 4.237771, 3.930443], [5.464173, 0.057686, 5.909098], [2.931587, 2.716872, 5.949704], [0.0, -0.0, 0.0], [2.8065, 2.8065, -0.0], [-0.002266, -0.01323, 3.975678], [2.804234, 2.79327, 3.975678], [2.795626, -0.027339, 2.046253], [0.008882, 2.807777, 2.028969], [2.812842, 0.000879, 5.905104], [-0.013414, 2.778763, 5.922388]]}}], "superlattice": {"thicknesses_A": {"La₀.₅Bi₀.₅ScO₃": 22.6, "PbSn₀.₂₅Ti₀.₇₅O₃": 25.8}, "atoms_held": [1, 3, 6, 8, 11, 14, 17, 20, 23, 26, 29, 31, 34, 36, 39, 42, 45, 48, 51, 53, 56, 59, 63, 66, 70, 73, 76, 79, 82, 85, 89, 92, 95, 98, 102, 105, 108, 111, 115, 118], "structure_before_relaxing_A": {"symbols": ["O", "O", "O", "O", "O", "O", "O", "O", "O", "O", "O", "O", "O", "O", "O", "O", "O", "O", "O", "O", "O", "O", "O", "O", "O", "O", "O", "O", "O", "O", "O", "O", "O", "Sc", "Sc", "Sc", "Sc", "Sc", "Sc", "Sc", "Sc", "Sc", "Sc", "Sc", "La", "La", "La", "Bi", "Bi", "Bi", "La", "La", "Bi", "Bi", "Bi", "O", "O", "O", "O", "O", "O", "O", "O", "O", "O", "O", "O", "O", "O", "O", "O", "O", "O", "O", "O", "O", "O", "O", "O", "O", "O", "O", "O", "O", "O", "O", "O", "O", "O", "O", "O", "O", "O", "O", "Sn", "Sn", "Sn", "Ti", "Ti", "Ti", "Ti", "Ti", "Ti", "Ti", "Ti", "Ti", "Ti", "Pb", "Pb", "Pb", "Pb", "Pb", "Pb", "Pb", "Pb", "Pb", "Pb", "Pb", "Pb", "Pb"], "cell": [[5.613, 0.0, 0.0], [0.0, 5.613, 0.0], [-0.014729, -0.085995, 48.467098]], "positions": [[1.093437, 1.615304, 47.956943], [1.108166, 1.701299, 7.717186], [1.108166, 1.701299, 15.944527], [3.873241, 1.079147, 8.569168], [3.873241, 1.079147, 16.796509], [1.72503, 4.447858, 48.125271], [1.739759, 4.533853, 7.885514], [1.739759, 4.533853, 16.112855], [4.504834, 3.911701, 8.737497], [4.504834, 3.911701, 16.964838], [0.511017, 0.178208, 2.056835], [0.511017, 0.178208, 10.284176], [0.511017, 0.178208, 18.511517], [2.199705, 2.924785, 2.056835], [2.199705, 2.924785, 10.284176], [2.199705, 2.924785, 18.511517], [1.108166, 1.701299, 4.623826], [1.108166, 1.701299, 12.851167], [1.108166, 1.701299, 21.078508], [3.873241, 1.079147, 3.771843], [3.873241, 1.079147, 11.999184], [3.873241, 1.079147, 20.226525], [1.739759, 4.533853, 4.455498], [1.739759, 4.533853, 12.682839], [1.739759, 4.533853, 20.91018], [4.504834, 3.911701, 3.603515], [4.504834, 3.911701, 11.830856], [4.504834, 3.911701, 20.058197], [5.101983, 5.434792, 6.170506], [5.101983, 5.434792, 14.397847], [3.413295, 2.688215, 6.170506], [3.413295, 2.688215, 14.397847], [3.413295, 2.688215, 22.625188], [0.0, 0.0, -0.0], [0.0, 0.0, 8.227341], [0.0, 0.0, 16.454682], [2.8065, 2.8065, 8.227341], [2.8065, 2.8065, 16.454682], [0.0, 0.0, 4.113671], [0.0, 0.0, 12.341012], [0.0, 0.0, 20.568353], [2.8065, 2.8065, 4.113671], [2.8065, 2.8065, 12.341012], [2.8065, 2.8065, 20.568353], [2.85489, 5.396766, 2.056835], [2.85489, 5.396766, 10.284176], [2.85489, 5.396766, 18.511517], [5.55611, 2.622497, 2.056835], [5.55611, 2.622497, 10.284176], [5.55611, 2.622497, 18.511517], [2.75811, 0.216234, 6.170506], [2.75811, 0.216234, 14.397847], [0.05689, 2.990503, 6.170506], [0.05689, 2.990503, 14.397847], [0.05689, 2.990503, 22.625188], [1.246593, 1.620418, 24.562143], [1.242061, 1.593958, 32.5135], [1.237529, 1.567498, 40.464857], [3.989673, 1.247199, 24.752139], [3.985141, 1.220739, 32.703496], [3.980609, 1.194279, 40.654853], [3.990806, 1.253814, 0.139112], [1.621061, 4.352571, 24.473915], [1.616529, 4.326111, 32.425272], [1.611997, 4.299651, 40.376629], [4.364141, 3.979352, 24.663911], [4.359609, 3.952892, 32.615268], [4.355077, 3.926432, 40.566625], [4.365274, 3.985967, 0.050884], [0.143162, 5.522239, 26.655286], [0.13863, 5.495779, 34.606643], [0.134098, 5.469319, 42.558], [2.675747, 2.863053, 26.61468], [2.671215, 2.836593, 34.566037], [2.666683, 2.810133, 42.517394], [1.44284, 1.342154, 28.633941], [1.438308, 1.315694, 36.585298], [1.433776, 1.289234, 44.536655], [4.244548, 1.42315, 28.458108], [4.240016, 1.39669, 36.409465], [4.235484, 1.37023, 44.360822], [1.361654, 4.15016, 28.719303], [1.357122, 4.1237, 36.67066], [1.35259, 4.09724, 44.622017], [4.163362, 4.231156, 28.54347], [4.15883, 4.204696, 36.494827], [4.154298, 4.178236, 44.446184], [5.467572, 0.077531, 22.570768], [5.46304, 0.051071, 30.522125], [5.458508, 0.024611, 38.473482], [5.453976, -0.001849, 46.424839], [2.930454, 2.710257, 30.562731], [2.925922, 2.683797, 38.514088], [2.92139, 2.657337, 46.465445], [-0.001133, -0.006615, 24.613027], [-0.005665, -0.033075, 32.564384], [-0.010197, -0.059535, 40.515741], [2.805367, 2.799885, 24.613027], [2.800835, 2.773425, 32.564384], [2.796303, 2.746965, 40.515741], [2.8065, 2.8065, 0.0], [-0.003399, -0.019845, 28.588705], [-0.007931, -0.046305, 36.540062], [-0.012463, -0.072765, 44.491419], [2.803101, 2.786655, 28.588705], [2.798569, 2.760195, 36.540062], [2.794037, 2.733735, 44.491419], [2.794493, -0.033954, 26.65928], [2.789961, -0.060414, 34.610637], [2.785429, 5.526126, 42.561994], [0.007749, 2.801162, 26.641996], [0.003217, 2.774702, 34.593353], [-0.001315, 2.748242, 42.54471], [2.816241, 0.020724, 22.566774], [2.811709, -0.005736, 30.518131], [2.807177, -0.032196, 38.469488], [2.802645, -0.058656, 46.420845], [5.598453, 2.772148, 30.535415], [5.593921, 2.745688, 38.486772], [5.589389, 2.719228, 46.438129]]}, "structure_after_relaxing_A": {"symbols": ["O", "O", "O", "O", "O", "O", "O", "O", "O", "O", "O", "O", "O", "O", "O", "O", "O", "O", "O", "O", "O", "O", "O", "O", "O", "O", "O", "O", "O", "O", "O", "O", "O", "Sc", "Sc", "Sc", "Sc", "Sc", "Sc", "Sc", "Sc", "Sc", "Sc", "Sc", "La", "La", "La", "Bi", "Bi", "Bi", "La", "La", "Bi", "Bi", "Bi", "O", "O", "O", "O", "O", "O", "O", "O", "O", "O", "O", "O", "O", "O", "O", "O", "O", "O", "O", "O", "O", "O", "O", "O", "O", "O", "O", "O", "O", "O", "O", "O", "O", "O", "O", "O", "O", "O", "O", "Sn", "Sn", "Sn", "Ti", "Ti", "Ti", "Ti", "Ti", "Ti", "Ti", "Ti", "Ti", "Ti", "Pb", "Pb", "Pb", "Pb", "Pb", "Pb", "Pb", "Pb", "Pb", "Pb", "Pb", "Pb", "Pb"], "cell": [[5.613, 0.0, 0.0], [0.0, 5.613, 0.0], [-0.014729, -0.085995, 48.467098]], "positions": [[1.207241, 1.625848, 48.350167], [1.108166, 1.701299, 7.717186], [1.097037, 1.707716, 15.946322], [3.873241, 1.079147, 8.569168], [3.859476, 1.07907, 16.765698], [1.71186, 4.361629, 48.393954], [1.739759, 4.533853, 7.885514], [1.726063, 4.539366, 16.121585], [4.504834, 3.911701, 8.737497], [4.463783, 3.946888, 17.007157], [0.450797, 0.22451, 2.085884], [0.511017, 0.178208, 10.284176], [0.470358, 0.24085, 18.481015], [2.292884, 2.886637, 2.038906], [2.199705, 2.924785, 10.284176], [2.227919, 2.890077, 18.49636], [1.115336, 1.704915, 4.618479], [1.108166, 1.701299, 12.851167], [0.967817, 1.816971, 20.865388], [3.881971, 1.081244, 3.778162], [3.873241, 1.079147, 11.999184], [3.88959, 1.098426, 20.168622], [1.762423, 4.552788, 4.40311], [1.739759, 4.533853, 12.682839], [1.772145, 4.581826, 20.704322], [4.507259, 3.91467, 3.609249], [4.504834, 3.911701, 11.830856], [4.589581, 3.833824, 20.36473], [5.105439, 5.445547, 6.176519], [5.101983, 5.434792, 14.397847], [3.415788, 2.684538, 6.170974], [3.413295, 2.688215, 14.397847], [3.21669, 2.788475, 22.638057], [0.024102, -0.05244, 0.054563], [0.0, -0.0, 8.227341], [-0.027155, -0.007512, 16.425037], [2.8065, 2.8065, 8.227341], [2.820891, 2.813508, 16.447094], [-0.012873, -0.012358, 4.131992], [-0.0, 0.0, 12.341012], [0.034029, 0.028985, 20.516455], [2.83355, 2.811952, 4.105131], [2.8065, 2.8065, 12.341012], [2.734471, 2.777752, 20.559628], [2.84571, 5.405306, 2.072928], [2.85489, 5.396766, 10.284176], [2.837066, 5.398123, 18.469822], [5.580401, 2.575441, 1.987124], [5.55611, 2.622497, 10.284176], [5.605454, 2.553955, 18.584927], [2.754558, 0.214844, 6.162584], [2.75811, 0.216234, 14.397847], [0.057928, 2.971157, 6.158315], [0.05689, 2.990503, 14.397847], [-0.194954, 3.082848, 22.447235], [1.350567, 1.537882, 24.390755], [1.242061, 1.593958, 32.5135], [1.239288, 1.583676, 40.431713], [4.07188, 1.297322, 24.822028], [3.985141, 1.220739, 32.703496], [4.006718, 1.240662, 40.63017], [3.989651, 1.315841, 0.393379], [1.57681, 4.274194, 24.430715], [1.616529, 4.326111, 32.425272], [1.610736, 4.316356, 40.396313], [4.340338, 4.013717, 24.801722], [4.359609, 3.952892, 32.615268], [4.312452, 3.975211, 40.581053], [4.355044, 4.00375, 0.469298], [0.205484, 5.473619, 26.659471], [0.13863, 5.495779, 34.606643], [0.175591, 5.671952, 42.565972], [2.64057, 2.714661, 26.616029], [2.671215, 2.836593, 34.566037], [2.643464, 2.847666, 42.536943], [1.420007, 1.305002, 28.690256], [1.438308, 1.315694, 36.585298], [1.38471, 1.461832, 44.618518], [4.207733, 1.288154, 28.463352], [4.240016, 1.39669, 36.409465], [4.213232, 1.427019, 44.400331], [1.405928, 4.114245, 28.726492], [1.357122, 4.1237, 36.67066], [1.427984, 4.254087, 44.625601], [4.222769, 4.086229, 28.489898], [4.15883, 4.204696, 36.494827], [4.20114, 4.215275, 44.409957], [5.321522, -0.224036, 22.59614], [5.435753, -0.099854, 30.521407], [5.458508, 0.024611, 38.473482], [5.442537, 0.064425, 46.432871], [2.959678, 2.661325, 30.567577], [2.925922, 2.683797, 38.514088], [2.998147, 2.833929, 46.533312], [0.008482, 0.024169, 24.618619], [-0.005665, -0.033075, 32.564384], [-0.008063, -0.067316, 40.524094], [2.790102, 2.832237, 24.643925], [2.800835, 2.773425, 32.564384], [2.817039, 2.717982, 40.494475], [2.755749, 2.766827, 0.029707], [0.022024, 0.100576, 28.581818], [-0.007931, -0.046305, 36.540062], [-0.034653, -0.190077, 44.542006], [2.779753, 2.90937, 28.595093], [2.798569, 2.760195, 36.540062], [2.819767, 2.618834, 44.489246], [2.83872, 0.176583, 26.641925], [2.789961, -0.060414, 34.610637], [2.75171, 5.32658, 42.538514], [-0.065005, 2.937613, 26.633521], [0.003217, 2.774702, 34.593353], [0.050507, 2.560762, 42.553802], [2.75446, 0.107346, 22.562302], [2.834113, 0.145036, 30.53699], [2.807177, -0.032196, 38.469488], [2.749772, -0.284629, 46.456572], [5.568305, 2.936756, 30.541153], [5.593921, 2.745688, 38.486772], [5.60032, 2.528249, 46.437497]]}}, "run_times": ["r²SCAN relaxation of a strained layer in the DFT code, 4 runs (20 atoms): 33 to 207 s each on 16 vCPUs (AMD EPYC, Intel Xeon).", "r²SCAN bands and permittivity of a strained layer in the DFT code, 2 runs (20 atoms): 104 to 220 s each on 16 vCPUs (Intel Xeon).", "r²SCAN, HSE06, dielectric-dependent hybrid and spin–orbit levels of a strained layer in the DFT code, 2 runs (20 atoms): 181 to 202 s each on 16 vCPUs (Intel Xeon).", "r²SCAN relaxation of the superlattice (120 atoms): 678 s on 16 vCPUs (Intel Xeon)."]}